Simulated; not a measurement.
{"material": "amorphous Zr₀.₆Si₀.₄O₁.₂₂N₀.₅₂ on 4H-SiC", "family": "amorphous insulators on GaN and silicon carbide", "design": {"channel": "4H-SiC", "host": "Zr", "guest": "Si", "share": 0.4, "nitrogen": 0.3}, "what": "band alignment of amorphous Zr₀.₆Si₀.₄O₁.₂₂N₀.₅₂ on 4H-SiC(0001)", "method": "The line-up is the mean of 10 stacks in r²SCAN, and the insulator's edges are the median of 6 vibrating cells in dielectric-dependent PBE0. All were quenched with the learned potential PET-MAD. The channel's edges are HSE06's, with spin–orbit coupling. The code is our DFT code, but for the channel's lattice and spin–orbit shift and the permittivity, which are VASP's. The interfaces are abrupt, with no interlayer. A stack has a gap if r²SCAN gives it over 0.3 eV at its one k-point. The others are averaged in, and the barriers are unsound if they are the majority. The optical permittivity is from r²SCAN in VASP.", "check_against_measurements": {"summary": "Barriers for holes were compared with 18 photoemission values from three groups, mostly of simple oxides on GaN. A change of insulator within one group's values was 0.63 eV off, against 1.03 eV for predicting no change, but among the metal oxides alone it was hardly better than predicting no change. Barriers for electrons failed the same check (1.6 eV off, no better than no change), and oxynitrides, the interface's own dipole and the other properties are unchecked.", "properties": {"barrier for holes": {"bar": "missed, with an error in a change of 0.63 eV, where 0.5 was allowed and predicting no change gives 1.03", "least_change_taken_as_resolved": "0.65 eV"}}, "failed": {"barrier for electrons": "an error in a change of 1.63 eV, against a bar of 0.50 and 1.60 for predicting no change"}}, "known_limit": "Against 12 measured cases on GaN and SiC, ten of this method's conduction edges were within about 0.8 eV, as often high as low. MgO's was about 3 eV too low, and that of an oxide of Al and Ti 1.5 eV too high. So a change in the barrier for electrons between insulators was no better than predicting none.", "caveats": ["By our own rule, a cell is partly crystallised if its cations' strongest Bragg peak is over half a perfect crystal's. Glassy ones have 0.15 to 0.4 of it, and some lie between.", "The hybrid's gaps of these glasses can miss those of real films by about 2 eV either way. Silica's is 9.9 eV against a measured 8.9 (Afanas'ev and Stesmans, 2000), and MgO's barriers on GaN are 2.3 eV for holes and 0.1 for electrons, against a measured 1.2 and 2.8 (Supardan and colleagues, 2019)."], "percent_of_stacks_with_a_gap": 100.0, "channel_gap_ev": 3.137, "values": {"electron_barrier_ev": 0.551, "hole_barrier_ev": 1.257, "insulator_gap_ev": 4.945, "density_g_cm3": 4.147, "optical_permittivity": 4.102}, "standard_errors_of_sampling": {"electron_barrier_ev": 0.145, "hole_barrier_ev": 0.137, "insulator_gap_ev": 0.139, "density_g_cm3": 0.089, "optical_permittivity": 0.095}, "partly_crystallised_but_counted_with_the_rest": {"stacks": "0 of 10", "cells_of_the_glass": "0 of 6"}, "definitions": "The barrier for holes is the channel's valence edge less the insulator's, and that for electrons is the insulator's conduction edge less the channel's. By our own rule, the glass's valence edge passes over one filled level for every 20 anions, which in oxides usually puts it 0.2 to 0.7 eV under the highest, and with nitrogen can put it further. Its conduction edge passes over up to as many empty levels that are spread over fewer than ten atoms.", "run_times": ["r²SCAN and HSE06 on the channel's crystal in our DFT code (8 atoms): 8 s on 16 vCPUs (Intel Xeon).", "melt, quench and vibrations of the glass with PET-MAD, 6 runs (110 atoms): 3,071 to 3,466 s each on 4 vCPUs (AMD EPYC).", "r²SCAN relaxation of the glass in our DFT code, 6 runs (110 atoms): 198 to 617 s each on 16 vCPUs (AMD EPYC, Intel Xeon).", "levels of the glass in our DFT code, once with HSE06 and twice with dielectric-dependent PBE0, 6 runs (110 atoms): 205 to 353 s each on 16 vCPUs (AMD EPYC, Intel Xeon).", "melt and quench of the insulator on the channel with PET-MAD, 10 runs (288 atoms): 1,504 to 2,338 s each on 16 vCPUs (AMD EPYC).", "r²SCAN relaxation of the stack in our DFT code, 10 runs (384 atoms): 191 to 587 s each on 16 vCPUs (AMD EPYC)."]}